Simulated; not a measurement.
{"formula": "SrCaSiO4", "space_group": "P2_1/m", "property": "surface energy and band edges", "of": {"face": "(0 0 1)", "termination": "Sr, with O at 0.60 Å beneath it as cut"}, "method": {"name": "r²SCAN on a slab, with HSE06 for the band edges that are marked so", "program": "dft", "known_error": "In our tests on ten faces, ionisation energies were on average 0.4 eV off in HSE06 and 0.8 in r²SCAN, and up to 1.1 and 1.7 too low (MgO), and seven faces' affinities 0.3 and 0.4 eV off on average, and up to 0.9 and 1.2; the surface energy is untested."}, "notes": ["The cut breaks 19.6 Sr–O (2.50 to 2.73 Å) bonds per nm², for the two new faces together.", "The slab is bare and stoichiometric. A learned potential (PET-OMat) chose its cut and starting positions, from which r²SCAN relaxed it, with its middle held. A reconstruction may have been missed.", "The remaining notes are on the crystal's structure and ground state.", "The gap in r²SCAN is typically 20 to 30% too narrow, by our tests."], "structure": {"cell": {"a": 5.452, "b": 5.612, "c": 6.728, "beta": 108.6}, "sites": [["Sr", "2e", 0.2064, 0.25, 0.4281], ["Ca", "2e", 0.3057, 0.25, 0.9668], ["Si", "2e", 0.746, 0.25, 0.8111], ["O", "2e", 0.9177, 0.25, 0.0575], ["O", "2e", 0.9356, 0.25, 0.6655], ["O", "4f", 0.4523, 0.522, 0.2397]], "relaxed_in": "r²SCAN", "starting_structure": "a calculated one from the Alexandria database", "slab": {"atoms": 42, "thickness_A": 19.1, "surface_cell": {"a": 5.45, "b": 5.61, "gamma": 90.0}}}, "values": {"surface_energy_J_per_m2": 0.86, "ionisation_energy_eV": 3.9, "electron_affinity_eV": -1.45, "ionisation_energy_hse06_eV": 4.63, "electron_affinity_hse06_eV": -1.71, "tensile_surface_stress_averaged_over_directions_N_per_m": 0.3, "outer_atoms_move_out_from_slab_middle_A": {"Sr": -0.27}}, "ground_state": {"method": "r²SCAN", "program": "dft", "energy_above_hull_meV_per_atom": 48, "magnetic_order": "none"}, "notes_on_the_results": {"notes": ["The slab's lowest empty level lies 1.8 eV below the crystal's conduction band. It isn't counted as a state of the face, since it is bound by under 0.7 eV, if at all, and so probably spreads into the vacuum.", "The remaining notes are on the crystal's structure and ground state.", "Another structure of this formula, one from the Materials Project in space group Pna2_1, lies 44 meV per atom below the crystal."]}, "run_times": {"this_property": ["The learned potential PET-OMat, first guess at the structure, which DFT may not use (14 atoms): 11 s on 4 vCPUs (AMD EPYC).", "The learned potential PET-OMat, screening and relaxations of candidate slabs, 3 runs (at most 128 atoms): from 61 s (1 face) to 12 min (14 faces) on 16 vCPUs, summing to 15 min.", "r²SCAN relaxation in a fixed cell, 6 runs (9 k-points, cell with vacuum): from 7 s (28 atoms, 6 steps) to 23 s (70 atoms, 4 steps) on 16 vCPUs (AMD EPYC), summing to 79 s.", "r²SCAN single point, 5 runs (cell with vacuum): from 9 s (28 atoms, 12 k-points) to 24 s (70 atoms, 12 k-points) on 16 vCPUs (AMD EPYC), summing to 69 s.", "r²SCAN single point, 7 runs: from 11 s (14 atoms, 60 k-points) to 50 s (28 atoms, 16 k-points, cell with vacuum) on 4 vCPUs (Intel Xeon), summing to 2.8 min.", "r²SCAN single point with band energies, 3 runs (cell with vacuum): from 26 s (42 atoms, 12 k-points, bands at 29 k-points) to 48 s (70 atoms, 12 k-points, bands at 22 k-points) on 16 vCPUs (AMD EPYC), summing to 1.7 min.", "r²SCAN single point with band energies, 2 runs (14 atoms, bands at 1 k-point): 9 s (24 k-points) and 10 s (36 k-points) on 4 vCPUs (Intel Xeon).", "HSE06 single point, 4 runs: from 8 s (14 atoms, 24 k-points) to 32 s (42 atoms, 6 k-points, cell with vacuum) on 16 vCPUs (AMD EPYC), summing to 91 s.", "Together these used 5.6 vCPU-hours.", "These runs were for 3 cuts of its faces together."]}}